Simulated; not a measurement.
{"material": "amorphous SiO₂/largely crystalline HfO₂ with an oxide layer of 50% B and 50% Ca, at 10.9×10¹⁴ cations/cm²", "family": "thinner and thicker dipole layers between amorphous silica and largely crystalline hafnia", "design": {"dopant": "B", "codopant": "Ca", "share": 50, "cations": 12}, "added_cations_1e14_per_cm2": {"B": 5.44, "Ca": 5.44}, "method": "Learned potentials made this structure. NEP89 quenched the two films, and PET-MAD relaxed them, and then, with every mass set to 25 u, melted the middle of the stack at 5000 K, held it at 3200 K for 4.5 ps, cooled it to 1400 K in 9 ps and then to 100 K, and relaxed it. r²SCAN at 500 eV (PAW, Γ point, dipole correction) then relaxed it for up to 12 steps, towards 0.12 eV/Å. Atoms tagged 0 stayed where the potentials put them, and those tagged 2 moved as one body. The undoped stacks' and crystalline oxides' values were calculated beforehand in the DFT code, with the same PAW files. A threshold shift is the vacuum step of a blank, which is the same stack with a layer of HfO₂, less this stack's. The blank's layer has as many cations as this one. What HSE06 adds to the blank is taken from a blank with eight. No cell was tested for whether bonds still join the silica to the hafnia.", "check_against_measurements": "At this dose the method failed its check. With La, Al and Y, mean shifts from the blank were 0.37 V off, where predicting no shift gives 0.29, though the three came out in the measured order. From the stack with no layer, which wasn't the check's zero, they were 0.20 V off. The measured values were interpolated or scaled from other doses, and the other elements and quantities are unchecked at this one. No measured shift was compared for B. No measured shift was compared for Ca.", "limits": "There is no silicon channel, gate metal or fixed charge, and the layer was put at the interface by hand. The potentials have no explicit long-range electrostatics. PET-MAD's energies favour large dipoles more than r²SCAN's do, so it probably exaggerates differences between layers. The slab's free faces can set its gap. The melt's height is fixed by an assumed volume for each oxide, which the added thickness mostly repeats.", "note": "This is one small glass. Its step scatters from glass to glass by 0.6 to 1.2 V, depending on the layer, so only the mean of many is a prediction. A state's shares are as the DFT code divides it among the atoms, and another division would give other shares.", "zero_of_the_shifts": "The blank only adds HfO₂ to HfO₂, which should shift nothing, yet its vacuum step lies 0.41 ± 0.05 V from that of the stack with no layer, for an unknown cause. So the zero of these shifts is unsure by about that much, and those from the blank were mostly more negative than the measured ones.", "threshold_shift_of_all_cells_V": {"mean": -0.853, "standard_error": 0.074, "cells": 128, "mean_from_the_stack_with_no_layer": -0.443}, "r2SCAN": {"vacuum_step_hafnia_less_silica_eV": -0.31, "slab_gap_eV": 4.341, "highest_filled_state_shares": {"O": 0.93, "Si": 0.0, "Hf": 0.02, "Ca": 0.03, "B": 0.02}, "lowest_empty_state_shares": {"O": 0.41, "Si": 0.0, "Hf": 0.59, "Ca": 0.0, "B": 0.0}, "threshold_shift_V": -1.446, "largest_force_left_eV_per_angstrom": 0.215, "dopants": {"B": {"effective_coordination_number": 2.94, "oxygen_bond_angstrom": 1.376, "share_of_its_oxygens_on_Si": 0.24, "share_of_its_oxygens_on_Hf": 0.41}, "Ca": {"effective_coordination_number": 5.07, "oxygen_bond_angstrom": 2.345, "share_of_its_oxygens_on_Si": 0.31, "share_of_its_oxygens_on_Hf": 0.54}}, "Si_O_Si_bridges": 44, "oxygens_on_one_Si": 8, "O_O_bonds": 0}, "structure_from_the_learned_potentials": {"cell_angstrom": [10.5, 10.5, 30.0], "elements": "O O O O O O O O O Si O O Si Si O Si Si Si O O O O O O O Si O O O O O Si O O O O O O O O O O Si Si Si O Si O O O Si O O O Si Si O O Si Si Si O Si O Si Si O O Si O Si Si O Hf O O Hf Hf Hf O O Hf Hf O O O O Hf O O O O Hf Hf Hf Hf Hf O O O O Hf Hf O O O Hf O Hf O O O Hf Hf O O Hf O O Hf O Hf O O O Hf Hf O O O O O O Hf O O O O O O O O O O O Ca O Ca O B O B Ca B O Ca B O O O B O Ca O Ca O O O O O B", "tags": "011011101101010001010010001001110010000111001101111111010001000001001111211122121221111211221111112221122222122211212222221212211111221222121111111111111111111111111111111", "positions_angstrom": [[2.528, 2.356, 7.948], [2.778, 7.945, 11.223], [9.329, 0.229, 10.883], [9.384, 2.866, 5.675], [2.678, 2.449, 12.52], [0.558, 4.12, 12.303], [2.8, 9.064, 17.087], [5.701, 1.542, 8.333], [4.165, 1.968, 10.393], [1.625, 7.81, 10.108], [9.777, 0.232, 5.945], [0.678, 6.653, 10.735], [1.121, 2.605, 8.722], [9.42, 0.677, 12.468], [4.651, 5.591, 5.406], [5.046, 5.304, 8.56], [5.757, 1.38, 6.721], [9.788, 9.495, 9.961], [10.267, 6.33, 7.761], [0.304, 1.538, 12.605], [6.161, 8.542, 8.063], [0.676, 4.146, 8.566], [4.944, 8.585, 12.558], [8.3, 8.687, 6.394], [2.06, 7.514, 8.546], [2.782, 2.344, 6.33], [3.266, 0.009, 11.997], [6.246, 7.569, 5.62], [6.214, 5.723, 7.528], [9.109, 8.113, 10.497], [0.891, 9.264, 10.124], [9.568, 6.61, 10.888], [2.756, 3.814, 5.642], [6.211, 10.37, 6.246], [6.76, 2.069, 10.636], [10.495, 1.789, 7.881], [9.468, 9.701, 8.4], [2.093, 6.323, 6.236], [4.251, 1.66, 6.107], [4.579, 9.276, 10.001], [1.228, 2.297, 10.298], [6.618, 7.884, 10.678], [6.706, 8.83, 6.566], [8.045, 3.649, 6.262], [3.866, 9.086, 11.456], [5.286, 1.614, 12.73], [3.29, 5.213, 6.224], [5.136, 6.696, 15.302], [9.646, 9.997, 13.495], [4.779, 6.651, 9.414], [3.869, 1.56, 11.918], [5.507, 4.032, 9.433], [6.866, 10.2, 11.935], [7.437, 7.919, 13.193], [1.117, 7.121, 7.275], [6.753, 1.313, 12.064], [1.428, 1.684, 5.681], [7.371, 4.934, 5.434], [9.78, 4.975, 8.527], [1.162, 2.75, 11.88], [6.162, 5.963, 5.923], [6.855, 2.518, 6.285], [9.676, 9.382, 6.829], [8.59, 4.231, 7.702], [10.389, 1.69, 6.249], [5.556, 8.076, 9.462], [3.717, 4.89, 7.754], [0.492, 8.458, 6.584], [6.501, 8.655, 12.096], [9.081, 5.414, 9.918], [5.53, 2.431, 9.649], [6.612, 6.13, 15.569], [3.57, 9.07, 24.594], [3.674, 4.289, 19.006], [5.762, 8.725, 19.805], [4.036, 6.269, 18.359], [1.821, 2.669, 24.164], [1.821, 7.918, 24.162], [10.415, 3.886, 19.448], [7.072, 6.629, 24.531], [3.058, 2.568, 19.864], [3.57, 5.254, 23.064], [5.321, 7.917, 24.163], [9.26, 5.473, 18.778], [0.386, 9.384, 16.922], [1.907, 10.286, 19.104], [7.098, 5.792, 20.984], [0.074, 0.005, 23.063], [6.555, 6.567, 18.733], [0.217, 2.494, 20.799], [0.068, 3.82, 24.588], [5.319, 9.385, 22.775], [1.793, 1.203, 20.513], [5.192, 1.617, 20.363], [3.88, 9.449, 19.014], [0.136, 9.137, 19.124], [5.282, 6.828, 20.331], [4.819, 0.712, 18.622], [0.072, 6.63, 24.53], [3.572, 1.38, 24.537], [1.821, 4.134, 22.772], [6.97, 8.383, 18.028], [3.78, 7.254, 16.655], [8.823, 9.388, 22.771], [1.823, 1.407, 22.582], [8.824, 6.659, 22.576], [8.821, 2.667, 24.157], [0.072, 9.072, 24.588], [8.899, 1.327, 20.449], [7.068, 3.818, 24.584], [5.317, 1.406, 22.576], [7.072, 1.378, 24.528], [8.937, 6.668, 20.414], [1.789, 6.654, 20.314], [5.321, 6.656, 22.579], [9.302, 0.351, 18.686], [5.319, 2.668, 24.158], [8.82, 4.137, 22.769], [8.826, 1.409, 22.575], [0.07, 5.253, 23.062], [1.823, 6.656, 22.579], [7.071, 0.002, 23.062], [0.012, 0.006, 20.902], [3.571, 3.821, 24.59], [2.133, 6.522, 15.755], [7.07, 5.254, 23.062], [3.571, 0.003, 23.068], [0.049, 5.36, 20.975], [7.001, 0.72, 20.805], [5.099, 8.713, 17.354], [3.66, 5.422, 20.831], [3.663, 0.243, 20.949], [1.824, 9.382, 22.77], [8.822, 7.92, 24.159], [5.478, 3.465, 19.661], [3.57, 6.629, 24.534], [0.071, 1.379, 24.534], [5.318, 4.135, 22.768], [0.151, 7.866, 20.77], [7.071, 9.07, 24.588], [8.534, 2.981, 19.492], [4.242, 3.767, 17.115], [1.18, 7.462, 18.577], [8.711, 8.275, 19.178], [7.549, 7.223, 16.323], [0.388, 5.835, 17.099], [1.69, 4.907, 18.984], [9.271, 8.736, 15.299], [9.959, 3.757, 16.086], [5.357, 3.634, 16.256], [1.985, 0.376, 15.837], [1.669, 9.789, 16.604], [1.481, 10.33, 13.736], [8.835, 0.455, 17.372], [7.51, 5.761, 14.173], [9.772, 4.581, 14.035], [1.19, 7.166, 14.918], [5.515, 2.536, 15.567], [1.487, 8.276, 14.259], [3.378, 7.965, 20.346], [7.923, 6.638, 13.209], [6.386, 4.674, 16.32], [3.962, 1.356, 16.575], [0.402, 2.641, 17.926], [7.203, 4.454, 18.524], [9.184, 1.541, 16.603], [8.025, 9.942, 16.931], [8.91, 6.217, 12.348], [8.152, 1.694, 12.79], [10.392, 6.644, 15.006], [10.039, 2.638, 16.85]]}, "structure_after_r2SCAN": {"cell_angstrom": [10.5, 10.5, 30.0], "elements": "O O O O O O O O O Si O O Si Si O Si Si Si O O O O O O O Si O O O O O Si O O O O O O O O O O Si Si Si O Si O O O Si O O O Si Si O O Si Si Si O Si O Si Si O O Si O Si Si O Hf O O Hf Hf Hf O O Hf Hf O O O O Hf O O O O Hf Hf Hf Hf Hf O O O O Hf Hf O O O Hf O Hf O O O Hf Hf O O Hf O O Hf O Hf O O O Hf Hf O O O O O O Hf O O O O O O O O O O O Ca O Ca O B O B Ca B O Ca B O O O B O Ca O Ca O O O O O B", "tags": "011011101101010001010010001001110010000111001101111111010001000001001111211122121221111211221111112221122222122211212222221212211111221222121111111111111111111111111111111", "positions_angstrom": [[2.528, 2.356, 7.948], [2.794, 7.916, 11.23], [9.391, 0.197, 10.927], [9.384, 2.866, 5.675], [2.718, 2.387, 12.53], [0.719, 4.167, 12.155], [3.897, 9.402, 16.924], [5.701, 1.542, 8.333], [4.206, 1.958, 10.413], [1.657, 7.818, 10.102], [9.777, 0.232, 5.945], [0.717, 6.642, 10.673], [1.121, 2.605, 8.722], [9.51, 0.63, 12.519], [4.651, 5.591, 5.406], [5.046, 5.304, 8.56], [5.757, 1.38, 6.721], [9.827, 9.496, 9.957], [10.267, 6.33, 7.761], [0.327, 1.599, 12.621], [6.161, 8.542, 8.063], [0.676, 4.146, 8.566], [4.98, 8.502, 12.559], [8.3, 8.687, 6.394], [2.06, 7.514, 8.546], [2.782, 2.344, 6.33], [3.318, -0.026, 12.01], [6.246, 7.569, 5.62], [6.214, 5.723, 7.528], [9.135, 8.105, 10.44], [0.928, 9.269, 10.099], [9.621, 6.62, 10.843], [2.756, 3.814, 5.642], [6.211, 10.37, 6.246], [6.792, 2.043, 10.656], [10.495, 1.789, 7.881], [9.468, 9.701, 8.4], [2.093, 6.323, 6.236], [4.251, 1.66, 6.107], [4.598, 9.248, 10.029], [1.26, 2.238, 10.277], [6.642, 7.819, 10.648], [6.706, 8.83, 6.566], [8.045, 3.649, 6.262], [3.892, 9.039, 11.491], [5.333, 1.557, 12.752], [3.29, 5.213, 6.224], [5.731, 6.654, 15.605], [9.855, 9.974, 13.542], [4.762, 6.649, 9.4], [3.924, 1.516, 11.928], [5.522, 4.024, 9.423], [6.862, 10.131, 11.874], [7.475, 7.853, 13.151], [1.117, 7.121, 7.275], [6.8, 1.241, 12.068], [1.428, 1.684, 5.681], [7.371, 4.934, 5.434], [9.78, 4.975, 8.527], [1.227, 2.733, 11.845], [6.162, 5.963, 5.923], [6.855, 2.518, 6.285], [9.676, 9.382, 6.829], [8.59, 4.231, 7.702], [10.389, 1.69, 6.249], [5.564, 8.059, 9.462], [3.717, 4.89, 7.754], [0.492, 8.458, 6.584], [6.531, 8.58, 12.075], [9.082, 5.412, 9.917], [5.566, 2.423, 9.665], [7.234, 6.156, 15.757], [4.744, 9.03, 24.649], [4.8, 4.202, 19.058], [6.944, 8.689, 19.962], [5.036, 6.172, 18.498], [2.995, 2.629, 24.219], [2.996, 7.878, 24.217], [11.51, 3.883, 19.521], [8.247, 6.589, 24.586], [4.217, 2.496, 19.96], [4.744, 5.214, 23.119], [6.495, 7.877, 24.218], [10.398, 5.473, 18.775], [1.446, 9.468, 16.956], [3.052, 10.265, 19.162], [8.281, 5.737, 21.033], [1.249, -0.036, 23.118], [7.651, 6.522, 18.82], [1.396, 2.412, 20.761], [1.243, 3.78, 24.643], [6.494, 9.344, 22.83], [2.953, 1.137, 20.607], [6.364, 1.602, 20.418], [5.009, 9.469, 19.183], [1.302, 9.11, 19.069], [6.426, 6.772, 20.435], [6.006, 0.672, 18.692], [1.246, 6.59, 24.585], [4.746, 1.34, 24.592], [2.996, 4.093, 22.827], [7.977, 8.368, 18.159], [4.4, 7.357, 16.957], [9.997, 9.348, 22.826], [2.997, 1.367, 22.637], [9.998, 6.619, 22.631], [9.995, 2.627, 24.212], [1.246, 9.032, 24.643], [10.054, 1.274, 20.503], [8.242, 3.778, 24.638], [6.492, 1.365, 22.631], [8.246, 1.338, 24.582], [10.088, 6.64, 20.43], [3.036, 6.587, 20.272], [6.495, 6.616, 22.634], [10.471, 0.356, 18.71], [6.493, 2.628, 24.212], [9.994, 4.097, 22.824], [10.001, 1.368, 22.63], [1.245, 5.213, 23.117], [2.998, 6.615, 22.634], [8.245, -0.038, 23.116], [1.162, -0.073, 20.942], [4.745, 3.781, 24.645], [2.904, 6.754, 15.694], [8.244, 5.214, 23.117], [4.745, -0.037, 23.123], [1.178, 5.321, 21.016], [8.16, 0.683, 20.85], [6.007, 8.556, 17.614], [4.807, 5.359, 20.916], [4.846, 0.193, 21.009], [2.998, 9.342, 22.825], [9.996, 7.88, 24.214], [6.625, 3.438, 19.685], [4.745, 6.588, 24.589], [1.246, 1.339, 24.589], [6.493, 4.095, 22.823], [1.382, 7.765, 20.604], [8.246, 9.03, 24.642], [9.648, 2.96, 19.613], [5.162, 3.576, 17.17], [2.68, 7.524, 18.448], [9.852, 8.227, 19.157], [8.275, 7.262, 16.351], [1.436, 5.402, 16.916], [2.802, 4.83, 19.029], [10.038, 8.645, 15.367], [10.728, 3.662, 15.782], [6.271, 3.561, 16.306], [2.818, 0.581, 15.749], [2.666, 9.979, 16.535], [1.691, 10.592, 13.893], [9.908, 0.419, 17.431], [7.946, 5.815, 14.26], [10.192, 4.774, 13.989], [1.838, 7.288, 14.965], [6.483, 2.527, 15.538], [1.828, 8.474, 14.343], [4.571, 7.929, 20.481], [8.124, 6.666, 13.225], [7.221, 4.663, 16.468], [4.98, 1.203, 16.533], [1.294, 2.979, 17.721], [8.327, 4.422, 18.573], [10.193, 1.478, 16.597], [9.041, 9.92, 17.066], [9.111, 6.289, 12.35], [8.185, 1.563, 12.824], [11.133, 6.573, 15.093], [10.918, 2.679, 16.692]]}, "run_times": ["melt and quench of 2 cells with the learned potential PET-MAD, 64 runs (171 atoms): 2,069 to 6,524 s each on 4 vCPUs (AMD EPYC, Intel Xeon).", "r²SCAN relaxation, 128 runs (171 atoms): 123 to 849 s each on 16 vCPUs (AMD EPYC, Intel Xeon).", "HSE06 single point, 4 runs (171 atoms): 473 to 707 s each on 16 vCPUs (AMD EPYC)."]}